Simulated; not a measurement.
{"reaction": "[In(vinyl)Cl2]2 → 2 In(vinyl)Cl2", "what": "Splitting the dimer of dichloro(vinyl)indium, in the gas", "ligands": {"vinyl": "vinyl"}, "about": "Each species is calculated as one uncharged molecule in vacuum, in its lowest form found, whatever its form in a real solid, liquid or vapour. Molecules are chosen to fill series, and some have never been made.", "series": ["Splitting the dimer of M(vinyl)Cl2, in the gas", "Splitting the dimer of InCl2Z, in the gas", "Splitting the dimer of In(vinyl)Z2, in the gas"], "method": {"program": "The DFT code, in Gaussian basis sets, with all electrons and scalar relativity (X2C).", "structures": "Shapes, conformers and spins were searched with the learned potential OrbMol-v2. The lowest few of each spin were then relaxed in PBE0-D3(BJ), which also gave the harmonic vibrations. That used x2c-TZVPPall on C and H, and the energies' basis on other atoms.", "energies": "Single points on those structures, each with a search for lower electronic states, in x2c-TZVPPall (quadruple zeta from K on) with added diffuse functions, and with no counterpoise correction. Open shells are unrestricted, and so is a singlet where that lowers it. Each species has the spin that is lowest in ωB97M-V, which is the main method. ωB97M(2) is a double hybrid.", "CCSD(T)": "On restricted Hartree–Fock orbitals, in x2c-TZVPPall, plus MP2's change on going to x2c-QZVPPall with added diffuse functions. Hf to Hg instead have cc-pwCVTZ-PP and cc-pwCVQZ-PP, with core potentials. The valence is correlated, with any shells just under it, and the rest is frozen. It isn't extrapolated to a complete basis.", "thermal_terms": "An ideal gas at 1 bar, of rigid rotors with PBE0-D3(BJ)'s unscaled harmonic vibrations. The entropy of modes under about 100 cm⁻¹ is damped by Grimme's formula. Only one conformer counts, so entropies and free energies of floppy molecules are rough. All the methods share these terms, and the spin–orbit shift.", "charges_and_bond_orders": "Intrinsic charges and spin populations come from the DFT code's own form of intrinsic atomic orbitals, and bond orders are Wiberg–Mayer indices in similar orbitals.", "spin_orbit_coupling": "Its shift is that of self-consistent two-component PBE0, in a triple-zeta basis with spin–orbit core potentials on heavy atoms. A light degenerate radical has its first-order lowering instead, and a free F, Cl or Br atom has its hydride's shift plus that lowering (an atom's from the DFT code's built-in PBE atom)."}, "check_against_measurements": "This reaction counts as unchecked, as the check had too few cases like it. On 20 measured enthalpies of splitting dimers (halides of Li, Na, K, Al, Ga, In, Sn and Fe, and Al2Me6), ωB97M-V is off by a mean of 5 kJ/mol (3.1%), and passes the marks that were set beforehand.", "check_of_the_search": "Of 139 random reactions that were searched again, with 2.5 times the effort and other random starts, 0 of 263 species and 2 of 32 saddles came out over 4 kJ/mol lower. The largest fall in a barrier was 41 kJ/mol (13%). The reaction enthalpies moved by a mean of 0.1 kJ/mol (0.04%). That leaves out 1 whose repeat hadn't ended.", "products_less_reactants": {"enthalpy_at_298_K_kJ_per_mol": {"ωB97M-V": 125.2, "PBE0-D3(BJ)": 122.1, "r²SCAN-D4": 125.9, "ωB97M(2)": 126.6, "CCSD(T)": 125.9}, "agreement": "The 5 values agree on its sign. They span 5 kJ/mol, or 4% of ωB97M-V's.", "its_parts_kJ_per_mol": {"ωB97M-V electronic energy": 130.3, "spin–orbit shift": -0.3, "PBE0-D3(BJ) zero-point energy": -2.4, "heating to 298 K": -2.4}, "PBE0-D3(BJ)_entropy_at_298_K_J_per_mol_K": 177, "ωB97M-V_Gibbs_energy_at_1_bar_kJ_per_mol": {"298 K": 72, "500 K": 34, "700 K": -5}, "D3(BJ)_dispersion's_part_of_PBE0's_value_kJ_per_mol": 22.0}, "ceilings_on_the_rate": {"method": "A rough ceiling, as no path was searched: the equilibrium constant, times the rate at which the two products would rejoin if every collision of hard spheres 5 Å across did so, and at most kT/h. A barrier to rejoining, a change of spin or the need to line up makes the real rate lower, perhaps by powers of ten. It's the forward rate alone, in the high-pressure limit, so a small molecule at a reactor's pressure can be far slower, and a surface far faster. The rates aren't checked against measurements, and an error of 10 kJ/mol changes one 8-fold at 300 °C. The methods share their entropies, whose error can be tenfold too, and isn't in the spread.", "200 °C": {"log10_of_the_rate_per_s": {"ωB97M-V": 5.0, "PBE0-D3(BJ)": 5.3, "r²SCAN-D4": 4.9, "ωB97M(2)": 4.8, "CCSD(T)": 4.9}, "spread_across_methods_in_powers_of_ten": 0.5, "in_ωB97M-V": {"set_by": "the products' parting", "ΔH_kJ_per_mol": 122, "log10_of_the_prefactor_of_exp(−ΔH/RT)_per_s": 18.5}}, "300 °C": {"log10_of_the_rate_per_s": {"ωB97M-V": 7.4, "PBE0-D3(BJ)": 7.7, "r²SCAN-D4": 7.4, "ωB97M(2)": 7.3, "CCSD(T)": 7.4}, "spread_across_methods_in_powers_of_ten": 0.4, "in_ωB97M-V": {"set_by": "the products' parting", "ΔH_kJ_per_mol": 121, "log10_of_the_prefactor_of_exp(−ΔH/RT)_per_s": 18.4}}, "400 °C": {"log10_of_the_rate_per_s": {"ωB97M-V": 9.2, "PBE0-D3(BJ)": 9.4, "r²SCAN-D4": 9.1, "ωB97M(2)": 9.0, "CCSD(T)": 9.1}, "spread_across_methods_in_powers_of_ten": 0.4, "in_ωB97M-V": {"set_by": "the products' parting", "ΔH_kJ_per_mol": 119, "log10_of_the_prefactor_of_exp(−ΔH/RT)_per_s": 18.4}}}, "species": [{"species": "[In(vinyl)Cl2]2", "name": "dichloro(vinyl)indium dimer", "formula": "C4H6Cl4In2", "spin": "singlet", "starts_relaxed": {"by the learned potential": 64, "by DFT, until clearly higher": 4}, "in_PBE0-D3(BJ)": {"bonds_to_the_centre": [{"ligand": "vinyl", "count": 2, "distances_Å": {"In–C": 2.109}, "bond_order": 0.86, "relaxed_force_constant_N_per_m": 223, "ligand's_intrinsic_charge_e": -0.22}, {"ligand": "Cl", "count": 1, "binds": "bridging", "distances_Å": {"In–Cl": [2.529, 2.537]}, "sum_of_those_bonds'_orders": 1.0, "ligand's_intrinsic_charge_e": -0.31}, {"ligand": "Cl", "count": 2, "distances_Å": {"In–Cl": 2.327}, "bond_order": 0.87, "relaxed_force_constant_N_per_m": 198, "ligand's_intrinsic_charge_e": -0.39}, {"ligand": "Cl", "count": 1, "binds": "bridging", "distances_Å": {"In–Cl": [2.522, 2.548]}, "sum_of_those_bonds'_orders": 1.0, "ligand's_intrinsic_charge_e": -0.32}], "angles_degrees": {"C–In–Cl": [109, 114, 132], "Cl–In–Cl": [87, 101, 104]}, "distance_between_the_centres_Å": 3.646, "bond_order_between_the_centres": 0.03, "centre's_charge_e": {"intrinsic": 0.92, "Bader": 1.51}, "dipole_moment_D": 0.92, "highest_filled_level_eV": -8.45, "orbital_gap_eV": 6.82, "zero_point_energy_kJ_per_mol": 232.6, "entropy_at_298_K_J_per_mol_K": 573, "strongest_harmonic_infrared_bands_[cm⁻¹,km/mol]": [[239, 118], [360, 105], [464, 74], [1034, 45], [1260, 68]], "atoms_Å": "In 0.000 0.000 0.000; C 0.955 2.781 -0.655; C 0.139 2.100 0.139; H 1.582 2.304 -1.402; H 1.031 3.863 -0.593; H -0.472 2.621 0.868; Cl 1.930 -1.214 1.094; Cl -1.748 -1.486 0.388; In 2.591 -2.322 -1.091; C 0.642 -4.577 -0.620; C 1.835 -4.291 -1.126; H 0.253 -5.592 -0.640; H -0.006 -3.833 -0.167; H 2.443 -5.073 -1.569; Cl 4.657 -1.410 -1.609; Cl 0.955 -0.727 -2.218"}}, {"species": "In(vinyl)Cl2", "name": "dichloro(vinyl)indium", "formula": "C2H3Cl2In", "spin": "singlet", "starts_relaxed": {"by the learned potential": 32, "by DFT, until clearly higher": 3}, "in_PBE0-D3(BJ)": {"bonds_to_the_centre": [{"ligand": "vinyl", "count": 1, "distances_Å": {"In–C": 2.108}, "bond_order": 0.86, "relaxed_force_constant_N_per_m": 222, "ligand's_intrinsic_charge_e": -0.22}, {"ligand": "Cl", "count": 2, "distances_Å": {"In–Cl": 2.317}, "bond_order": 0.91, "relaxed_force_constant_N_per_m": 210, "ligand's_intrinsic_charge_e": -0.38}], "angles_degrees": {"C–In–Cl": [119, 127], "Cl–In–Cl": [113]}, "centre's_charge_e": {"intrinsic": 0.99, "Bader": 1.48}, "dipole_moment_D": 3.72, "highest_filled_level_eV": -8.55, "orbital_gap_eV": 6.57, "zero_point_energy_kJ_per_mol": 115.1, "entropy_at_298_K_J_per_mol_K": 375, "strongest_harmonic_infrared_bands_[cm⁻¹,km/mol]": [[355, 31], [369, 79], [461, 31], [1039, 26], [1260, 29]], "atoms_Å": "In 0.000 0.000 0.000; C 1.801 -1.259 -2.048; C 0.802 -0.394 -1.909; H 2.238 -1.788 -1.208; H 2.229 -1.476 -3.024; H 0.392 0.116 -2.775; Cl -1.731 1.447 0.527; Cl 0.879 -1.089 1.857"}}], "notes_on_the_results": {"remarks": ["The dimer is bridged by 2 Cl."]}, "run_times": ["search over shapes, conformers and spins, with the learned potential OrbMol-v2, 2 runs (8 to 16 atoms): 39 to 169 s each on 4 vCPUs (AMD EPYC).", "PBE0-D3(BJ) relaxations and vibrations, in the DFT code (16 atoms): 1,247 s on 8 vCPUs (AMD EPYC).", "single points in four functionals, with PBE0's charges and bond orders, in the DFT code (16 atoms): 189 s on 8 vCPUs (AMD EPYC).", "PBE0-D3(BJ) relaxations and vibrations, in the DFT code (8 atoms): 289 s on 4 vCPUs (AMD EPYC).", "single points in four functionals, with PBE0's charges and bond orders, in the DFT code (8 atoms): 71 s on 4 vCPUs (AMD EPYC).", "PBE0 single points without and with spin–orbit coupling, in the DFT code (16 atoms): 38 s on 8 vCPUs (AMD EPYC).", "CCSD(T) in a triple-zeta basis, and MP2 in a quadruple-zeta one, in the DFT code (16 atoms): 28 s on one H200.", "PBE0 single points without and with spin–orbit coupling, in the DFT code (8 atoms): 7 s on 4 vCPUs (AMD EPYC).", "CCSD(T) in a triple-zeta basis, and MP2 in a quadruple-zeta one, in the DFT code (8 atoms): 27 s on 16 vCPUs (AMD EPYC)."]}